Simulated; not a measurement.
{"formula": "Ti2NbGa", "space_group": "P4/mmm", "property": "plasma frequency and Fermi velocity", "method": {"name": "r²SCAN", "program": "The DFT code and BoltzTraP2 26.3.1", "known_error": "In our tests on 28 metals, its plasma frequencies missed the measured ones by 13% in the median and were mostly too high, most of all in the magnets Fe and FeSn, at 1.7 and 2.6 times the measured."}, "notes": ["BoltzTraP2 interpolated the bands from 980 irreducible k-points. The sums over the Fermi surface are at 300 K, without spin–orbit coupling. The plasma frequency is Drude's, unscreened. All electrons are taken to have one mean free path λ, which isn't calculated. Correlations that make electrons heavier are left out.", "These are the figures of the magnetic order that is given, and can change much with that order."], "caution": "The crystal's structure or ground state is in some doubt; see the notes after the results.", "structure": {"cell": {"a": 4.252, "c": 3.626}, "sites": [["Ti", "2e", 0, 0.5, 0.5], ["Nb", "1a", 0, 0, 0], ["Ga", "1c", 0.5, 0.5, 0]], "relaxed_in": "r²SCAN", "starting_structure": "a calculated one from the Alexandria database"}, "values": {"plasma_frequency_eV": 3.69, "rms_fermi_velocity_1e5_m_per_s": 2.82, "resistivity_times_mean_free_path_1e-16_ohm_m2": 10.8, "lowest_plasma_frequency_eV": 3.24, "highest_plasma_frequency_eV": 4.46, "resistivity_times_mean_free_path_along_best_axis_1e-16_ohm_m2": 7.99, "resistivity_times_mean_free_path_along_worst_axis_1e-16_ohm_m2": 13.1}, "ground_state": {"method": "r²SCAN", "program": "dft", "energy_above_hull_meV_per_atom": 40, "magnetic_order": "antiferromagnetic"}, "notes_on_the_results": {"notes": ["The plasma frequency is 3.24 eV in the ab plane and 4.46 along c, with a root mean square of 3.69. On their own k-mesh, these sums have 1.08 states per eV and atom at the Fermi level.", "The resistivity times λ is 13.1 × 10⁻¹⁶ Ω m² in the ab plane and 7.99 along c, with a harmonic mean of 10.8.", "The remaining notes are on the crystal's structure and ground state.", "The crystal lies 40 meV per atom above another structure of this formula, one built by analogy with a form of Ti₂NbAl, in space group Cmcm.", "DFT often gives a metal weak moments that the real one lacks, so this one's may not be real."]}, "run_times": {"this_property": ["r²SCAN single point with band energies, 7 runs (8 atoms, 1,536 k-points, spin-polarised): from 18 s (bands at 980 k-points) to 35 s (bands at 320 k-points) on 16 vCPUs, summing to 3.2 min.", "BoltzTraP2, band interpolation and Boltzmann transport, 4 runs (8 atoms, 14 bands): from 5 s (160 irreducible k-points) to 14 s (980 irreducible k-points) on 4 vCPUs (AMD EPYC), summing to 31 s.", "Together these used 53 vCPU-minutes."]}}